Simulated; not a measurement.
{"formula": "Mg2Ni3O8", "space_group": "P6_3mc", "property": "relaxed structure and formation energy", "method": {"name": "r²SCAN+U (U = 2.4 eV on Ni)", "program": "dft", "known_error": "On oxides and halides with a U in our tests, it missed measured formation enthalpies by 0.03 eV per atom and volumes by 1% on average. Its competing phases and elements may have used any of our builds. Put on one zero, their energies agreed within 0.13 meV per atom in nine of ten, but about one magnetic run in fifty ended in another state."}, "notes": ["A learned potential took the relaxation's first steps, and DFT finished it. No distortion of lower symmetry was looked for, except any that an order of spins or orbitals brings, so the crystal may be unstable against one.", "The hull is built from a list of measured and predicted phases of these elements, in the same method. Most of those were relaxed by a learned potential and then loosely by DFT, which in a few left the potential's cell as it was.", "The energies of the metals with a U, and of O₂, F₂ and Cl₂, each have a shift that is fitted to measured formation enthalpies.", "A label such as Mg1 counts that element's sites, in the structure's order.", "The formation energy is relative to hcp Mg, Ni's fitted energy and O₂'s fitted energy.", "The relaxed crystal is itself among the listed phases, one from the Materials Project.", "In a compound of low-spin Fe, Co or Ni without moments, the gap in r²SCAN+U can be too wide as well as too narrow."], "values": {"formation_energy_eV_per_atom": -1.415, "energy_above_hull_meV_per_atom": 115, "band_gap_eV": 0.75, "gap_is_direct": false, "least_direct_gap_eV": 0.97, "density_g_per_cm3": 4.63, "volume_Å3_per_atom": 9.72, "magnetic_order": "none", "dimensions_of_bonding": 3, "is_polar": true, "nearest_neighbours_Å": {"Ni–O": 1.84, "Mg–O": 1.89}, "neighbours": {"Mg1": "4 O (3 at 1.89 and 1 at 2.01 Å) [MgO₄ tetrahedron]", "Mg2": "6 O (3 at 2.03 and 3 at 2.08 Å) [MgO₆ octahedron, angles 74 to 96°]", "Ni": "6 O at 1.84 to 1.91 Å [NiO₆ octahedron, angles 82 to 98°]", "O1": "3 Ni at 1.86 Å", "O2": "3 Ni at 1.91 Å and 1 Mg at 2.01 Å", "O3": "2 Ni at 1.84 Å (99° apart) and 1 Mg at 2.03 Å", "O4": "2 Ni at 1.88 Å and 2 Mg at 1.89 and 2.08 Å"}, "shortest_distances_of_other_pairs_Å": {"Ni–Ni": 2.8, "Mg–Ni": 3.04, "Mg–Mg": 3.4}, "lowest_mixture_of_other_formulas": [{"formula": "Mg4Ni3O8", "space_group": "I4/mmm", "share_of_atoms": 0.577, "formation_energy_eV_per_atom": -2.152, "structure_is_from": "our own calculations"}, {"formula": "Ni7O8", "space_group": "Fm-3m", "share_of_atoms": 0.247, "formation_energy_eV_per_atom": -1.166, "structure_is_from": "our own calculations"}, {"formula": "O2", "share_of_atoms": 0.176}], "energy_above_that_mixture_meV_per_atom": 115}, "structure": {"cell": {"a": 5.655, "c": 9.126}, "sites": [["Mg", "2b", "1/3", "2/3", 0], ["Mg", "2b", "1/3", "2/3", 0.3952], ["Ni", "6c", 0.1648, 0.8352, 0.6749], ["O", "2a", 0, 0, 0.0726], ["O", "2b", "1/3", "2/3", 0.78], ["O", "6c", 0.156, 0.844, 0.2798], ["O", "6c", 0.4814, 0.5186, 0.5591]], "relaxed_in": "r²SCAN+U (U = 2.4 eV on Ni)", "before_relaxation": {"source": "a calculated one from the Alexandria database", "space_group": "P6_3mc", "cell": {"a": 5.722, "c": 9.174}, "sites": [["Mg", "2b", "1/3", "2/3", 0], ["Mg", "2b", "1/3", "2/3", 0.3918], ["Ni", "6c", 0.165, 0.835, 0.6722], ["O", "2a", 0, 0, 0.0696], ["O", "2b", "1/3", "2/3", 0.7781], ["O", "6c", 0.156, 0.844, 0.2765], ["O", "6c", 0.4808, 0.5192, 0.556]]}}, "notes_on_the_results": {"notes": ["Through its 4 O, Mg1 shares corners with 3 Mg (Mg–O–Mg 118°) and 9 Ni. Through its 6 O, Mg2 shares edges with 3 Ni, and corners with 3 Mg (Mg–O–Mg 118°) and 6 Ni. Through its 6 O, Ni shares edges with 1 Mg and 4 Ni, and corners with 5 Mg.", "Another structure of this formula, one from the Materials Project in space group C2/m, lies 41 meV per atom below the crystal. That structure has a formation energy of −1.456 eV per atom and 9.6 Å³ per atom, and is listed with 13 atoms in its primitive cell. On its own mesh of k-points, that structure's gap is 1.4 eV in r²SCAN+U.", "No lower state came from starting with parallel spins.", "Occupations of the d shells' natural orbitals, out of 1 for each spin, with U = 2.4 eV on Ni: Ni, 1.00, 0.99 × 2, 0.55, 0.51 in both spins.", "The band gap is indirect, from Γ to M. The least direct gap lies at a point near k = (0.43, 0, 0). Here k is in the reciprocal axes of the conventional cell."]}, "run_times": {"relaxation_and_ground_state": ["The learned potential PET-OMat, first guess at the structure, which DFT may not use (26 atoms): 12 s on 4 vCPUs (AMD EPYC).", "r²SCAN+U single point, 11 runs (26 atoms): from 11 s (75 k-points, light settings) to 83 s (48 k-points, spin-polarised) on 4 vCPUs, summing to 7.2 min.", "r²SCAN+U relaxation (26 atoms, 100 k-points, 5 steps): 13 s on 16 vCPUs (AMD EPYC).", "r²SCAN+U search for the lowest filling of the orbitals (26 atoms, 18 k-points, spin-polarised, light settings): 74 s on 4 vCPUs (AMD EPYC).", "r²SCAN+U single point with band energies, 2 runs (26 atoms, 196 k-points): 13 s (bands at 18 k-points) and 17 s (bands at 65 k-points) on 16 vCPUs.", "Together these used 46 vCPU-minutes."]}}